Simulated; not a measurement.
{"formula": "NaNiZr2F11", "space_group": "C2/m", "property": "infrared spectrum", "method": {"name": "r²SCAN+U (U = 2.4 eV on Ni), from the harmonic vibrations at Γ and the Born charges, with those charges from Berry phases, and with the electronic permittivity in HSE06", "program": "dft", "known_error": "In our tests of r²SCAN on 200 measured infrared and Raman lines of 41 crystals, half of the frequencies were within 1.6% and nine in ten within 7%, soft ones worst, but no intensity was compared with a measurement; none of those tests was on a magnet."}, "notes": ["In our tests HSE06's electronic permittivity was 5% below the measured one in MnO, and 7 to 25% below PBEsol+U's in four oxides.", "By symmetry, the optical modes are 10Ag + 8Bg, seen in Raman spectra alone; and 9Au + 15Bu, seen in infrared spectra alone.", "Only a few kinds of bond are examined in naming a mode's motion, so it may also stretch others.", "The magnetic order has less symmetry than the atoms, and the modes are averaged over its domains, so any splitting that it causes is left out.", "The lines are at their harmonic, transverse frequencies, and a negative one is imaginary. Stability away from Γ wasn't calculated. Intensities are areas, averaged over directions and for a mole of the formula as it's written. A relative one has the largest as 100, and is null where symmetry forbids the line. Brackets give the direction of the field that is absorbed. Only the main shares of the kinetic energy are given.", "The remaining notes are on the crystal's structure and ground state.", "In our tests on five chlorides and bromides, the gap in r²SCAN with a U was up to 1.5 eV too narrow. We have tested no fluoride, whose gap may be several eV too narrow.", "r²SCAN+U can choose the wrong magnetic order, or give one to a crystal that really has none."], "caution": "Some of these results are doubtful; see the notes after them.", "values": {"infrared_active_lines": 24, "strongest_line_cm-1": null, "as_calculated_for_the_unstable_structure": {"strongest_line_cm-1": 438, "its_intensity_km_per_mol": 1179, "total_intensity_km_per_mol": 5069, "highest_polar_longitudinal_frequency_cm-1": 684, "lines": [{"frequency_cm-1": -66, "symmetry": "Bu (⊥ b)", "relative_intensity": 4, "raman_active": false, "kinetic_energy": "Na 87%"}, {"frequency_cm-1": 12, "symmetry": "Bg", "relative_intensity": null, "raman_active": true, "kinetic_energy": "F 100%"}, {"frequency_cm-1": 16, "symmetry": "Bu (⊥ b)", "relative_intensity": 2, "raman_active": false, "kinetic_energy": "F 93%"}, {"frequency_cm-1": 81, "symmetry": "Ag", "relative_intensity": null, "raman_active": true, "kinetic_energy": "F 86%"}, {"frequency_cm-1": 85, "symmetry": "Bg", "relative_intensity": null, "raman_active": true, "kinetic_energy": "F 97%"}, {"frequency_cm-1": 104, "symmetry": "Au (∥ b)", "relative_intensity": 1, "raman_active": false, "kinetic_energy": "F 95%"}, {"frequency_cm-1": 114, "symmetry": "Bu (⊥ b)", "relative_intensity": 2, "raman_active": false, "kinetic_energy": "F 95%"}, {"frequency_cm-1": 121, "symmetry": "Au (∥ b)", "relative_intensity": 0, "raman_active": false, "kinetic_energy": "F 93%"}, {"frequency_cm-1": 138, "symmetry": "Bg", "relative_intensity": null, "raman_active": true, "kinetic_energy": "F 77%, Zr 23%"}, {"frequency_cm-1": 141, "symmetry": "Ag", "relative_intensity": null, "raman_active": true, "kinetic_energy": "F 96%"}, {"frequency_cm-1": 148, "symmetry": "Bu (⊥ b)", "relative_intensity": 18, "raman_active": false, "kinetic_energy": "F 79%, Zr 19%"}, {"frequency_cm-1": 156, "symmetry": "Au (∥ b)", "relative_intensity": 19, "raman_active": false, "kinetic_energy": "F 80%"}, {"frequency_cm-1": 180, "symmetry": "Ag", "relative_intensity": null, "raman_active": true, "kinetic_energy": "F 60%, Zr 40%"}, {"frequency_cm-1": 185, "symmetry": "Bg", "relative_intensity": null, "raman_active": true, "kinetic_energy": "F 69%, Zr 31%"}, {"frequency_cm-1": 199, "symmetry": "Bu (⊥ b)", "relative_intensity": 4, "raman_active": false, "kinetic_energy": "Ni 43%, F 33%, Zr 23%"}, {"frequency_cm-1": 209, "symmetry": "Au (∥ b)", "relative_intensity": 0, "raman_active": false, "kinetic_energy": "F 67%, Ni 17%, Na 16%"}, {"frequency_cm-1": 219, "symmetry": "Bu (⊥ b)", "relative_intensity": 10, "raman_active": false, "kinetic_energy": "F 68%, Na 18%"}, {"frequency_cm-1": 223, "symmetry": "Ag", "relative_intensity": null, "raman_active": true, "kinetic_energy": "F 78%, Zr 22%"}, {"frequency_cm-1": 223, "symmetry": "Au (∥ b)", "relative_intensity": 3, "raman_active": false, "kinetic_energy": "F 47%, Ni 39%"}, {"frequency_cm-1": 228, "symmetry": "Bu (⊥ b)", "relative_intensity": 16, "raman_active": false, "kinetic_energy": "F 75%"}, {"frequency_cm-1": 234, "symmetry": "Bg", "relative_intensity": null, "raman_active": true, "kinetic_energy": "F 81%, Zr 19%"}, {"frequency_cm-1": 248, "symmetry": "Bu (⊥ b)", "relative_intensity": 1, "raman_active": false, "kinetic_energy": "Na 46%, Ni 29%, F 22%"}, {"frequency_cm-1": 251, "symmetry": "Bg", "relative_intensity": null, "raman_active": true, "kinetic_energy": "F 96%"}, {"frequency_cm-1": 273, "symmetry": "Ag", "relative_intensity": null, "raman_active": true, "kinetic_energy": "F 78%, Zr 22%"}, {"frequency_cm-1": 292, "symmetry": "Bu (⊥ b)", "relative_intensity": 15, "raman_active": false, "kinetic_energy": "Ni 37%, F 28%, Zr 19%"}, {"frequency_cm-1": 304, "symmetry": "Bu (⊥ b)", "relative_intensity": 31, "raman_active": false, "kinetic_energy": "F 47%, Ni 37%"}, {"frequency_cm-1": 308, "symmetry": "Au (∥ b)", "relative_intensity": 2, "raman_active": false, "kinetic_energy": "Na 47%, Zr 22%, Ni 17%"}, {"frequency_cm-1": 338, "symmetry": "Ag", "relative_intensity": null, "raman_active": true, "kinetic_energy": "Zr 67%, F 33%"}, {"frequency_cm-1": 361, "symmetry": "Au (∥ b)", "relative_intensity": 6, "raman_active": false, "kinetic_energy": "F 96%"}, {"frequency_cm-1": 381, "symmetry": "Bg", "relative_intensity": null, "raman_active": true, "kinetic_energy": "F 92%", "motion": "stretches Zr–F"}, {"frequency_cm-1": 405, "symmetry": "Au (∥ b)", "relative_intensity": 1, "raman_active": false, "kinetic_energy": "F 86%"}, {"frequency_cm-1": 405, "symmetry": "Bu (⊥ b)", "relative_intensity": 38, "raman_active": false, "kinetic_energy": "F 94%", "motion": "stretches Zr–F"}, {"frequency_cm-1": 438, "symmetry": "Au (∥ b)", "relative_intensity": 100, "raman_active": false, "kinetic_energy": "F 77%, Zr 23%", "motion": "stretches Zr–F"}, {"frequency_cm-1": 439, "symmetry": "Bg", "relative_intensity": null, "raman_active": true, "kinetic_energy": "F 88%", "motion": "stretches Zr–F"}, {"frequency_cm-1": 457, "symmetry": "Ag", "relative_intensity": null, "raman_active": true, "kinetic_energy": "F 95%", "motion": "stretches Zr–F and Ni–F"}, {"frequency_cm-1": 472, "symmetry": "Bu (⊥ b)", "relative_intensity": 12, "raman_active": false, "kinetic_energy": "F 97%", "motion": "stretches Zr–F"}, {"frequency_cm-1": 515, "symmetry": "Bu (⊥ b)", "relative_intensity": 65, "raman_active": false, "kinetic_energy": "F 91%", "motion": "stretches Zr–F"}, {"frequency_cm-1": 521, "symmetry": "Ag", "relative_intensity": null, "raman_active": true, "kinetic_energy": "F 94%", "motion": "stretches Zr–F"}, {"frequency_cm-1": 556, "symmetry": "Bu (⊥ b)", "relative_intensity": 69, "raman_active": false, "kinetic_energy": "F 85%", "motion": "stretches Zr–F"}, {"frequency_cm-1": 588, "symmetry": "Ag", "relative_intensity": null, "raman_active": true, "kinetic_energy": "F 81%, Zr 19%", "motion": "stretches Zr–F"}, {"frequency_cm-1": 613, "symmetry": "Ag", "relative_intensity": null, "raman_active": true, "kinetic_energy": "F 99%", "motion": "stretches Zr–F"}, {"frequency_cm-1": 636, "symmetry": "Bu (⊥ b)", "relative_intensity": 10, "raman_active": false, "kinetic_energy": "F 96%", "motion": "stretches Zr–F"}]}}, "structure": {"cell": {"a": 9.087, "b": 6.686, "c": 7.756, "beta": 116.34}, "sites": [["Na", "2a", 0, 0, 0], ["Ni", "2c", 0, 0, 0.5], ["Zr", "4i", 0.4926, 0, 0.7631], ["F", "2d", 0, 0.5, 0.5], ["F", "4g", 0, 0.3271, 0], ["F", "4i", 0.2443, 0, 0.6497], ["F", "4i", 0.2677, 0, 0.1076], ["F", "8j", 0.0174, 0.203, 0.3145]], "relaxed_in": "r²SCAN+U (U = 2.4 eV on Ni)", "starting_structure": "a measured one from the Crystallography Open Database"}, "ground_state": {"method": "r²SCAN+U", "program": "dft", "energy_above_hull_meV_per_atom": 8, "magnetic_order": "antiferromagnetic"}, "notes_on_the_results": {"notes": ["No line or strength counts as a value, since the structure is unstable.", "The Born charges, as means over directions and each element's atoms, are 1.17 for Na, 2.39 for Ni, 4.65 for Zr and −1.17 for F. A line's dipole needn't follow from the mean Born charges, since their principal values run from −2.73 to −0.49 for F.", "An imaginary frequency means that in r²SCAN+U the crystal would distort along that vibration. Moving the atoms along the vibration at 66i cm⁻¹ would lower the space group to Cm."]}, "run_times": {"this_property": ["r²SCAN+U finite-difference Γ-point phonons with their ground state (30 atoms, 24 k-points, spin-polarised): 16 min on 16 vCPUs (AMD EPYC).", "r²SCAN+U single point with Berry-phase polarisation, 46 runs (30 atoms, 24 k-points, spin-polarised): 14 to 40 s each on 16 vCPUs, summing to 19 min.", "HSE06 single point (30 atoms, 8 k-points, spin-polarised): 46 s on 16 vCPUs (AMD EPYC).", "HSE06 DFPT permittivity and Born charges with their ground state (30 atoms, 8 k-points, further k-points of its own for the field's response, spin-polarised): 4.7 min on 32 vCPUs (AMD EPYC).", "Together these used 12 vCPU-hours."]}}